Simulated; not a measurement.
{"formula": "AmPdH3", "space_group": "Pm-3m", "property": "band gap", "method": {"name": "HSE06, without phonons or spin–orbit coupling", "program": "dft", "known_error": "In our tests HSE06 closed several narrow gaps, of up to 0.3 eV, and an optical one of 0.75 eV. A zero can also be false where the real crystal has a lower symmetry."}, "notes": ["The run keeps the crystal's symmetry, so it could miss a gap that needs orbitals or charges to order.", "The remaining notes are on the crystal's structure and ground state.", "One compound that might be among its lowest competing phases, Am₁₀Pd₂₁ (structure by analogy, space group C2/m, with 62 atoms in its primitive cell), went uncalculated, so the energy above the hull may be too low.", "Nearly all the compounds of Am from which the hull is built are copies of like elements' compounds, so a missing competing phase is likelier than usual.", "A partly filled 5f shell has several states in r²SCAN, and a calculation can end in one that is up to 0.1 eV per atom above the lowest, with another gap and another ranking of the magnetic orders. In our tests, r²SCAN's volumes for metals with moments on americium ran from 4 to 15% too large. In our tests against measurement, r²SCAN bound trivalent americium too weakly, by about 0.8 eV for each Am atom, and tetravalent by 0.4. So it can make americium divalent where it really isn't.", "The ground state's moments on americium are the spins alone, without the orbital moments that spin–orbit coupling brings. In trivalent americium, the usual kind, the orbital moment cancels the spin, so americium may really have no moment.", "DFT can miss strong correlation in the 5f bands of americium, so the real states at the Fermi level may be quite different.", "r²SCAN can give a metal moments that are too large, or that the real one lacks, and can choose the wrong order."], "caution": "The crystal's structure or ground state is in some doubt; see the notes after the results.", "structure": {"cell": {"a": 3.785}, "sites": [["Am", "1a", 0, 0, 0], ["Pd", "1b", 0.5, 0.5, 0.5], ["H", "3c", 0, 0.5, 0.5]], "relaxed_in": "r²SCAN", "starting_structure": "a guess, made by putting other elements into another crystal's structure, with its cell estimated from like compounds, by learned potentials and a fit to DFT's volumes"}, "values": {"band_gap_eV": 0.0}, "ground_state": {"method": "r²SCAN", "program": "dft", "energy_above_hull_meV_per_atom": 0, "band_gap_eV": 0.0, "band_gap_with_spin_orbit_eV": 0.0, "magnetic_order": "ferromagnetic"}, "notes_on_the_results": {"notes": ["Neither spin has a gap at the Fermi level in HSE06.", "The remaining notes are on the crystal's structure and ground state.", "Spin–orbit coupling takes the ground state's density of states at the Fermi level from 0.25 to 0.74 per eV per atom. So large a change may come from a sharp peak, and is then unreliable."]}, "run_times": {"this_property": ["HSE06 single point with band energies, 2 runs (5 atoms, 256 k-points, bands at 3 k-points, spin-polarised): 32 s to 1.8 min each on 16 vCPUs (Intel Xeon).", "PBEsol+U single point, 3 runs (5 atoms, 54 k-points, spin-polarised): 3 s each on 4 vCPUs (Intel Xeon), summing to 9 s.", "PBEsol+U search for the lowest filling of the orbitals (5 atoms, 54 k-points, spin-polarised, light settings): 6 s on 4 vCPUs (Intel Xeon).", "Together these used 38 vCPU-minutes."]}}